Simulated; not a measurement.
{"formula": "SrSe", "space_group": "Fm-3m", "property": "the elastic constants, and the bulk, shear and Young's moduli", "method": {"name": "small strains, starting from the crystal as relaxed in revTPSS", "program": "VASP 6.6.1", "run_in": "revTPSS", "as_run": ["VASP strained the relaxed crystal, in revTPSS."], "in_general": "The cell is strained slightly along each independent direction, its atoms are relaxed, and the elastic constants are read from the stresses, in the ground state's own method and magnetic order. The moduli are Hill's means for a dense polycrystal at 0 K. They say how a perfect crystal gives at first, and nothing of when it yields or breaks. Our DFT code, VASP or ABINIT gives the forces and stresses, and our own scripts fit the constants to them. Outside our DFT code they also relax the atoms, and they correct VASP's stress for its cutoff."}, "notes": ["VASP strained the relaxed crystal, in revTPSS."], "structure": {"cell": {"a": 6.271}, "sites": [["Sr", "4a", 0, 0, 0], ["Se", "4b", 0.5, 0.5, 0.5]], "relaxed_in": "revTPSS", "starting_structure": "a measured one from the Crystallography Open Database"}, "values": {"bulk_modulus_in_GPa": 43, "shear_modulus_in_GPa": 29, "Young's_modulus_in_GPa": 70}, "notes_on_the_results": {"notes": ["Elastic constants in GPa (atoms relaxed under strains of about 1%): C₁₁ = 101, C₁₂ = 13.7, C₄₄ = 21.4.", "A polycrystal, by Hill's mean: bulk modulus 42.8 GPa, shear modulus 28.6 GPa, Young's modulus 70.1 GPa, Poisson's ratio 0.23."]}, "run_times": {"this_calculation": ["The learned potential PET-OMat, finite-difference Hessian to precondition DFT's relaxation, 2 runs (2 atoms): 1 s each on 4 vCPUs (Intel Xeon).", "VASP, revTPSS relaxation in a fixed cell for the elastic constants, 2 runs (2 atoms, 7×7×7 k-mesh, 1 step): 32 to 67 s each on 4 vCPUs.", "Together these used 6.7 vCPU-minutes."]}}